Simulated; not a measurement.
{"material": "amorphous Sn₄₄In₃₉Ga₁₇ oxide", "nominal_atomic_percent": {"Ga": 6.25, "In": 14.34, "O": 63.24, "Sn": 16.18}, "how_its_cells_were_made": "The learned potential PET-MAD-S 1.6 cooled 6 melts of about 99 atoms (starting temperature 3200 to 4000 K) at 71 to 89 K/ps, with its pressure corrected to DFT's, to 45% of their starting temperature, and then to 300 K in a few ps. VASP, in r²SCAN+rVV10 without spin, then relaxed each glass's atoms and volume at 0 K. Springs kept the hot anions from pairing. So fast a quench leaves more disorder than a real glass has, and the composition may really crystallise or unmix.", "cell": "Number 6 of 6. One cell's values scatter about the glass's.", "atoms_in_the_cell": {"Ga": 6, "In": 14, "O": 62, "Sn": 16}, "structure": {"method": "A learned potential's quench, last relaxed in r²SCAN+rVV10 by our DFT code.", "cubic_cell_side_angstrom": 10.735, "positions_angstrom": {"Ga": [[10.45, 1.25, 5.39], [3.48, 2.07, 2.56], [9.14, 3.48, 7.9], [10.68, 2.26, 1.6], [1.79, 6.78, 8.14], [3.79, 2.9, 9.46]], "In": [[7.64, 7.11, 2.46], [9.91, 9.7, 2.89], [7.26, 2.03, 2.36], [5.86, 7.78, 10.15], [5.25, 4.96, 1.2], [5.02, 0.01, 8.36], [4.62, 7.53, 3.56], [6.73, 2.36, 9.75], [1.72, 0.04, 0.12], [5.45, 4.46, 4.56], [0.94, 2.03, 8.45], [1.57, 4.39, 0.16], [6.93, 1.99, 5.87], [2.24, 4.72, 3.23]], "O": [[9.56, 1.71, 8.28], [7.68, 3.74, 6.8], [7.98, 1.48, 0.32], [3.1, 8.09, 7.68], [2.95, 6.5, 4.15], [8.99, 9.66, 9.38], [0.36, 0.45, 3.85], [8.05, 4.16, 9.28], [6.12, 8.84, 2.71], [7.18, 3.32, 4.05], [3.17, 1.15, 4.23], [5.88, 5.93, 3.08], [1.04, 8.7, 0.38], [2.86, 2.97, 7.87], [3.71, 4.04, 0.16], [1.2, 1.95, 6.3], [9.33, 2.67, 2.77], [0.58, 8.16, 8.37], [5.51, 8.33, 5.31], [0.13, 4.1, 7.93], [8.08, 5.83, 4.78], [8.66, 0.84, 5.61], [6.96, 0.91, 7.94], [2.61, 3.77, 5.1], [5.99, 0.56, 4.72], [3.64, 9.3, 10.71], [4.51, 6.98, 0.96], [1.65, 2.96, 2.2], [1.87, 2.29, 10.28], [8.05, 10.73, 2.6], [10.5, 0.45, 1.07], [8.46, 8.38, 3.99], [0.37, 5.31, 4.29], [5.35, 5.71, 6.25], [5.23, 1.27, 2.02], [9.93, 6.19, 10.15], [5.07, 2.89, 5.91], [6.92, 3.72, 0.95], [9.08, 8.58, 1.12], [7.85, 9.19, 6.4], [7.13, 6.43, 0.46], [6.36, 9.73, 0.17], [2.16, 9.05, 5.39], [10.65, 10.42, 6.67], [2.75, 0.46, 1.83], [1.46, 0.04, 8.87], [4.22, 3.8, 2.88], [9.98, 3.23, 5.4], [0.87, 8.55, 3.2], [8.97, 5.5, 2.25], [5.76, 8.88, 8.32], [2.18, 6.17, 9.77], [10.42, 7.7, 5.92], [5.21, 6.36, 8.76], [3.46, 0.21, 6.98], [1.69, 6.0, 6.53], [3.51, 9.04, 2.72], [4.75, 1.32, 9.9], [1.8, 5.95, 1.6], [10.31, 3.64, 0.35], [5.46, 3.59, 8.74], [7.75, 6.61, 7.64]], "Sn": [[8.54, 7.33, 5.98], [4.95, 7.54, 7.07], [2.15, 10.2, 3.69], [8.79, 10.65, 7.51], [1.71, 9.65, 7.28], [9.08, 4.32, 3.93], [3.28, 2.06, 6.06], [8.28, 10.33, 0.51], [1.19, 7.25, 4.78], [6.97, 9.69, 4.46], [8.67, 4.91, 0.33], [4.79, 10.12, 1.48], [0.93, 4.19, 6.07], [2.62, 7.48, 0.57], [10.18, 8.09, 10.06], [6.5, 5.03, 7.86]]}}, "density": {"method": "The volume that VASP's r²SCAN+rVV10 gave after the learned potential's quench.", "known_error": "It was 4% from the measured density (root mean square) in 45 oxide glasses and dense films.", "g_per_cm3": 6.6}, "thermal_conductivity": {"method": "Calculated by the harmonic theory of Allen and Feldman, in r²SCAN+rVV10 without spin, by our plane-wave PAW DFT code. That relaxed the cell's atoms again at its volume, to 0.003 eV/Å, and found its force constants by perturbation theory, at 500 eV and Γ. They were interpolated to 4×4×4 wavevectors, with the long-ranged forces of the Born charges. A mode's diffusivity sums its couplings to the others by the heat flux, and we gave that sum's delta function a Gaussian's standard deviation of 1.1 meV, which is four spacings of the lower half of the modes. The modes have Bose–Einstein statistics, and the structure is frozen at every temperature. Anharmonicity, the long free paths of sound waves, any electrons' heat and a film's interfaces are left out.", "known_error": "It usually reads low, and it failed its check on films. For about 55 bulk oxide glasses at room temperature, it gave a median 0.8 of the measured value, and 0.65 to 1.1 for eight in ten. About a quarter of those were measured as diffusivities, which we multiplied by our own heat capacities. For 19 oxide and nitride films the median was 0.8 too, but that range was 0.5 to 1.6, and it predicted the changes between one laboratory's films no better than assuming none. In–Zn and In–Ga–Zn oxides read 0.45 to 0.75, and no oxide of Hf or Zr could be checked. Other temperatures are nearly unchecked, and the cold values can be much lower still, as Si₃N₄'s was at 100 K.", "at_300_k_w_per_m_k": 0.805, "along_x_y_and_z_at_300_k_w_per_m_k": [0.779, 0.856, 0.781], "by_temperature_w_per_m_k": {"100 K": 0.45, "150 K": 0.592, "200 K": 0.69, "250 K": 0.758, "300 K": 0.805, "400 K": 0.863, "500 K": 0.894, "600 K": 0.913}}, "dielectric_response": {"method": "Perturbation theory in r²SCAN+rVV10 by our DFT code, on a shifted 2×2×2 mesh, with the ions' part from the harmonic modes at Γ. One soft mode can dominate that part in a cell.", "known_error": "These weren't themselves checked against measurements. In 356 oxide cells both constants were a median 2% above those of a method in VASP, whose static constant erred by about 25% against measured oxides. That one was 1.6 to 1.8 times too high for five of nine films with much La or Zr, and only 0.4 to 0.6 of the four highest measured constants, those of Nb₂O₅, SrTa₂O₆, LaLuO₃ and a bismuth borate.", "electronic_dielectric_constant": 4.27, "static_dielectric_constant": 17.1, "mean_born_charges_e": {"Ga": 3.03, "In": 3.31, "O": -2.09, "Sn": 4.08}}, "run_times": ["r²SCAN+rVV10 relaxation, perturbation theory with a field and Allen–Feldman sums in our DFT code (98 atoms): 566 s on 16 vCPUs (AMD EPYC)."]}